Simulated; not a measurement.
{"series": "Ions by the loss of F from HfF2(OH)ₙ, in the gas", "what_changes": "the number of OH ligands, n", "about": "These values are gathered from the members' own records, and the series may have further members that aren't given here. A pair of members is compared in the methods that have both. The methods disagree on it if two put it in opposite orders, each by more than any stated margin, and it's otherwise too close to tell if one is within that margin. Signs are counted likewise. A percentage is null where the mean size is within the margin. Agreement between methods doesn't show that they're right.", "quantities": [{"quantity": "the threshold at 0 K of dissociative attachment, with the electron on what is lost, in eV", "methods_and_checks": ["A threshold is the least energy that an electron has to bring for the parts at rest, with no barrier or resonance calculated, and a negative one means that the step gives out energy. Single points in PySCF, in a triple-zeta basis with diffuse functions (quadruple zeta for CCSD(T)), on ωB97X-D3(BJ) structures, with a shared spin–orbit shift and, unless the value is vertical, zero-point energy. A member may never have been made. Each ion has the lowest form that any start reached. Other isomers weren't searched for, and may lie lower. Thresholds of attachment aren't checked against measurements."], "members": [{"member": "e⁻ + HfF2 → HfF + F⁻", "ωB97M-V": 3.37, "PBE0-D3(BJ)": 3.36, "r²SCAN-D4": 3.57, "B2GP-PLYP-D3(BJ)": 3.4, "CCSD(T)": 3.46}, {"member": "e⁻ + HfF2(OH) → HfF(OH) + F⁻", "ωB97M-V": 3.21, "PBE0-D3(BJ)": 3.45, "r²SCAN-D4": 3.66, "B2GP-PLYP-D3(BJ)": 3.3, "CCSD(T)": 3.19}, {"member": "e⁻ + HfF2(OH)2 → HfF(OH)2 + F⁻", "ωB97M-V": 3.62, "PBE0-D3(BJ)": 3.54, "r²SCAN-D4": 3.61, "B2GP-PLYP-D3(BJ)": 3.57, "CCSD(T)": 3.6}], "agreement": {"margin": 0.05, "all methods": {"on_each_member's_sign": {"agree": 3, "disagree": 0}, "on_each_pair's_order": {"agree": 0, "disagree": 1, "too_close_to_tell": 2}}, "PBE0-D3(BJ) against ωB97M-V": {"on_each_member's_sign": {"agree": 3, "disagree": 0}, "on_each_pair's_order": {"agree": 2, "disagree": 1}, "mean_difference": 0.05, "mean_absolute_difference_as_percent_of_the_mean_size": 3.2, "mean_absolute_difference_in_changes_between_members_as_percent_of_their_mean_size": 78.0}, "r²SCAN-D4 against ωB97M-V": {"on_each_member's_sign": {"agree": 3, "disagree": 0}, "on_each_pair's_order": {"agree": 0, "disagree": 1, "too_close_to_tell": 2}, "mean_difference": 0.213, "mean_absolute_difference_as_percent_of_the_mean_size": 6.5, "mean_absolute_difference_in_changes_between_members_as_percent_of_their_mean_size": 112.2}, "B2GP-PLYP-D3(BJ) against ωB97M-V": {"on_each_member's_sign": {"agree": 3, "disagree": 0}, "on_each_pair's_order": {"agree": 3, "disagree": 0}, "mean_difference": 0.0233, "mean_absolute_difference_as_percent_of_the_mean_size": 1.7, "mean_absolute_difference_in_changes_between_members_as_percent_of_their_mean_size": 34.1}, "CCSD(T) against ωB97M-V": {"on_each_member's_sign": {"agree": 3, "disagree": 0}, "on_each_pair's_order": {"agree": 3, "disagree": 0}, "mean_difference": 0.0167, "mean_absolute_difference_as_percent_of_the_mean_size": 1.3, "mean_absolute_difference_in_changes_between_members_as_percent_of_their_mean_size": 26.8}}}, {"quantity": "the threshold at 0 K of dissociative ionisation, in eV", "methods_and_checks": ["A threshold is the least energy that an electron has to bring for the parts at rest, with no barrier or resonance calculated, and a negative one means that the step gives out energy. Single points in PySCF, in a triple-zeta basis with diffuse functions (quadruple zeta for CCSD(T)), on ωB97X-D3(BJ) structures, with a shared spin–orbit shift and, unless the value is vertical, zero-point energy. A member may never have been made. Each ion has the lowest form that any start reached. Other isomers weren't searched for, and may lie lower. The check that follows covers only the members that are marked as within it. On 16 measured thresholds of dissociative ionisation (of halomethanes, three hydrides and three carbonyls), ωB97M-V is off by a mean of 0.25 eV (2.1%), which passes the limit of 3% that was set beforehand, as do its trends."], "members": [{"member": "e⁻ + HfF2 → HfF⁺ + F + 2 e⁻", "note": "In ωB97M-V, HfF⁺ is a mixture of spins (⟨S²⟩ is 0.38, against 0.00 for a pure singlet), and no energy is corrected for that.", "ωB97M-V": 13.86, "PBE0-D3(BJ)": 13.7, "r²SCAN-D4": 13.87, "B2GP-PLYP-D3(BJ)": 13.9, "CCSD(T)": 14.02}, {"member": "e⁻ + HfF2(OH)2 → HfF(OH)2⁺ + F + 2 e⁻", "ωB97M-V": 13.82, "PBE0-D3(BJ)": 13.67, "r²SCAN-D4": 13.83, "B2GP-PLYP-D3(BJ)": 13.84, "CCSD(T)": 13.87}], "agreement": {"margin": 0.05, "all methods": {"on_each_member's_sign": {"agree": 2, "disagree": 0}, "on_each_pair's_order": {"agree": 0, "disagree": 0, "too_close_to_tell": 1}}, "PBE0-D3(BJ) against ωB97M-V": {"on_each_member's_sign": {"agree": 2, "disagree": 0}, "on_each_pair's_order": {"agree": 0, "disagree": 0, "too_close_to_tell": 1}, "mean_difference": -0.155, "mean_absolute_difference_as_percent_of_the_mean_size": 1.1, "mean_absolute_difference_in_changes_between_members_as_percent_of_their_mean_size": null}, "r²SCAN-D4 against ωB97M-V": {"on_each_member's_sign": {"agree": 2, "disagree": 0}, "on_each_pair's_order": {"agree": 0, "disagree": 0, "too_close_to_tell": 1}, "mean_difference": 0.01, "mean_absolute_difference_as_percent_of_the_mean_size": 0.1, "mean_absolute_difference_in_changes_between_members_as_percent_of_their_mean_size": null}, "B2GP-PLYP-D3(BJ) against ωB97M-V": {"on_each_member's_sign": {"agree": 2, "disagree": 0}, "on_each_pair's_order": {"agree": 0, "disagree": 0, "too_close_to_tell": 1}, "mean_difference": 0.03, "mean_absolute_difference_as_percent_of_the_mean_size": 0.2, "mean_absolute_difference_in_changes_between_members_as_percent_of_their_mean_size": null}, "CCSD(T) against ωB97M-V": {"on_each_member's_sign": {"agree": 2, "disagree": 0}, "on_each_pair's_order": {"agree": 0, "disagree": 0, "too_close_to_tell": 1}, "mean_difference": 0.105, "mean_absolute_difference_as_percent_of_the_mean_size": 0.8, "mean_absolute_difference_in_changes_between_members_as_percent_of_their_mean_size": null}}}, {"quantity": "the threshold at 0 K of dissociative attachment, with the electron on what remains, in eV", "methods_and_checks": ["A threshold is the least energy that an electron has to bring for the parts at rest, with no barrier or resonance calculated, and a negative one means that the step gives out energy. Single points in PySCF, in a triple-zeta basis with diffuse functions (quadruple zeta for CCSD(T)), on ωB97X-D3(BJ) structures, with a shared spin–orbit shift and, unless the value is vertical, zero-point energy. A member may never have been made. Each ion has the lowest form that any start reached. Other isomers weren't searched for, and may lie lower. Thresholds of attachment aren't checked against measurements."], "members": [{"member": "e⁻ + HfF2 → HfF⁻ + F", "ωB97M-V": 6.72, "PBE0-D3(BJ)": 6.36, "r²SCAN-D4": 6.56, "B2GP-PLYP-D3(BJ)": 6.71, "CCSD(T)": 6.69}, {"member": "e⁻ + HfF2(OH)2 → HfF(OH)2⁻ + F", "ωB97M-V": 6.27, "PBE0-D3(BJ)": 6.13, "r²SCAN-D4": 6.35, "B2GP-PLYP-D3(BJ)": 6.24, "CCSD(T)": 6.17}], "agreement": {"margin": 0.05, "all methods": {"on_each_member's_sign": {"agree": 2, "disagree": 0}, "on_each_pair's_order": {"agree": 1, "disagree": 0}}, "PBE0-D3(BJ) against ωB97M-V": {"on_each_member's_sign": {"agree": 2, "disagree": 0}, "on_each_pair's_order": {"agree": 1, "disagree": 0}, "mean_difference": -0.25, "mean_absolute_difference_as_percent_of_the_mean_size": 3.8, "mean_absolute_difference_in_changes_between_members_as_percent_of_their_mean_size": 48.9}, "r²SCAN-D4 against ωB97M-V": {"on_each_member's_sign": {"agree": 2, "disagree": 0}, "on_each_pair's_order": {"agree": 1, "disagree": 0}, "mean_difference": -0.04, "mean_absolute_difference_as_percent_of_the_mean_size": 1.8, "mean_absolute_difference_in_changes_between_members_as_percent_of_their_mean_size": 53.3}, "B2GP-PLYP-D3(BJ) against ωB97M-V": {"on_each_member's_sign": {"agree": 2, "disagree": 0}, "on_each_pair's_order": {"agree": 1, "disagree": 0}, "mean_difference": -0.02, "mean_absolute_difference_as_percent_of_the_mean_size": 0.3, "mean_absolute_difference_in_changes_between_members_as_percent_of_their_mean_size": 4.4}, "CCSD(T) against ωB97M-V": {"on_each_member's_sign": {"agree": 2, "disagree": 0}, "on_each_pair's_order": {"agree": 1, "disagree": 0}, "mean_difference": -0.065, "mean_absolute_difference_as_percent_of_the_mean_size": 1.0, "mean_absolute_difference_in_changes_between_members_as_percent_of_their_mean_size": 15.6}}}]}